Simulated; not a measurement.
{"formula": "La2Pd3Si5", "space_group": "Ibam", "property": "Bader charges", "method": {"name": "r²SCAN, with Bader's analysis of the density", "program": "our DFT code", "known_error": "In our tests on over 100 crystals, our DFT code's and VASP's mean charges of an element differed by 0.01 e in the median, and by about 0.3 e at most, in perchlorates, where our DFT code's match a calculation with all the electrons."}, "notes": ["Sites are numbered by element in the order of the structure's list, and are given only where an element's atoms differ by 0.05 e or more.", "A Bader charge is not an oxidation state: in a salt it's usually smaller, and in an alloy it also counts how the atoms share the space.", "Our own script averages the atoms' charges, and gives any maximum of the density on a bond between two like atoms of a non-metal or metalloid to those atoms.", "Electrons between the atoms, as in an electride, count as an atom's unless the density has a maximum there."], "structure": {"cell": {"a": 10.054, "b": 11.923, "c": 6.04}, "sites": [["La", "8j", 0.2355, 0.3725, 0], ["Pd", "4a", 0, 0, 0.25], ["Pd", "8j", 0.1092, 0.6365, 0], ["Si", "4b", 0.5, 0, 0.25], ["Si", "8g", 0, 0.2279, 0.25], ["Si", "8j", 0.1449, 0.1159, 0]], "relaxed_in": "r²SCAN", "starting_structure": "a calculated one from the Alexandria database"}, "values": {"mean_charges_e": {"La": 1.53, "Pd": -0.97, "Si": -0.03}, "charges_of_unlike_sites_e": {"Pd1": -0.74, "Pd2": -1.08, "Si1": 0.12, "Si2": 0.0, "Si3": -0.14}, "mean_basin_volumes_Å3": {"La": 20.6, "Pd": 19.7, "Si": 16.2}}, "ground_state": {"method": "r²SCAN", "program": "our DFT code", "energy_above_hull_meV_per_atom": 0, "magnetic_order": "none"}, "run_times": {"this_property": ["Our DFT code, r²SCAN single point with Bader charges (20 atoms, 288 k-points): 22 s on 16 vCPUs (AMD EPYC)."]}}